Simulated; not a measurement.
{"formula": "CaIr", "space_group": "P6_3/mmc", "property": "Bader charges", "method": {"name": "r²SCAN, with Bader's analysis of the density", "program": "our DFT code", "known_error": "In our tests on over 100 crystals, our DFT code's and VASP's mean charges of an element differed by 0.01 e in the median, and by about 0.3 e at most, in perchlorates, where our DFT code's match a calculation with all the electrons."}, "notes": ["A Bader charge is not an oxidation state: in a salt it's usually smaller, and in an alloy it also counts how the atoms share the space.", "Our own script averages the atoms' charges, and gives any maximum of the density on a bond between two like atoms of a non-metal or metalloid to those atoms.", "Electrons between the atoms, as in an electride, count as an atom's unless the density has a maximum there.", "The values leave out spin–orbit coupling."], "values": {"mean_charges_e": {"Ca": 1.38, "Ir": -1.38}, "mean_basin_volumes_Å3": {"Ca": 14.6, "Ir": 33.8}}, "structure": {"cell": {"a": 4.832, "c": 4.792}, "sites": [["Ca", "2c", "1/3", "2/3", 0.25], ["Ir", "2a", 0, 0, 0]], "relaxed_in": "r²SCAN", "starting_structure": "a calculated one from the Alexandria database"}, "ground_state": {"method": "r²SCAN", "program": "our DFT code", "energy_above_hull_meV_per_atom": 17, "magnetic_order": "none"}, "run_times": {"this_property": ["Our DFT code, r²SCAN single point with Bader charges (4 atoms, 14×14×14 k-mesh): 21 s on 4 vCPUs (Intel Xeon)."]}}